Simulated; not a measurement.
{"property": "formation energy and charge levels of a defect in a 2D semiconductor or insulator", "host": "monolayer PtS₂ (1T)", "formula": "PtS2", "defect": "Lu on a site of Pt", "symbol": "Lu_Pt", "series": ["Atoms on a site of Pt, in monolayer PtS₂, with what is put in changing", "Monolayers with Lu on the site of a cation, with the host changing"], "method": "Plane-wave PAW DFT in our DFT code, on a free-standing monolayer that repeats only in its plane, with no symmetry and no vibrations. r²SCAN+rVV10 made 61 rough relaxations in a cell of 36 sites at one k-point, from different sites, remade bonds, random moves and net spins, and from the lowest neutral shapes among 120 relaxations in a learned potential. The search had no starts from the learned potential PET-MAD. In 3,051 other cases its starts gave a neutral form over 0.1 eV (4% of a typical gap) below the other first starts' in 1.0%, and such a form of another defect in 2.4%. That test covered only neutral states. r²SCAN+rVV10 relaxed the lowest few at each charge in the main cell of 75 sites at Γ, and HSE06, which has no dispersion here, relaxed the lowest few of those, and each charge's shape at the next. r²SCAN+rVV10 also tried HSE06's lowest. rev-vdW-DF2 relaxed only r²SCAN+rVV10's lowest, or failing that HSE06's. Each of these three functionals has its own lattice, which is held. Forces were brought under 0.025 eV/Å. The charges from −2 to +2 were tried. The screened hybrid is a single point on HSE06's structure. It is r²SCAN with a share of exact exchange that follows the sheet's calculated screening, from 7% at short range to 100% at long range. Spin–orbit coupling is only in the values that name it, which are single points with any moment along the normal. Each listed charge's lowest state in the main cell was tested by our DFT code's search for lower electronic states. A charged cell is corrected to a lone defect by our own form of the dielectric-slab correction (after Komsa and others, Phys. Rev. X 4, 031044), with r²SCAN+rVV10's static polarisabilities and the far atoms' potentials.", "lab_check_and_known_error": "This kind missed its lab check for levels, sites and ionisation energies, and passed it for the type of doping. The levels were measured by tunnelling in Mo and W dichalcogenides on substrates, while these sheets are free, and are themselves uncertain by 0.1 to 0.35 eV. With spin–orbit shifts added, HSE06's one-electron levels missed 21 measured depths by 0.30 eV on average (14% of the gap, against a mark of 10%), mostly by being shallower, and ordered 87% of clearly different pairs rightly. Its charge transition levels missed 12 by 0.29 eV (15%), the screened hybrid's by 0.27 (14%), and both ordered only 55% rightly. HSE06 had the measured type of doping in 24 of 26 cases, and the site, shape or spin in 10 of 14, some of them measured on thicker crystals, and two hosts' ionisation energies missed by 3% on average. Before doubtful measurements were set aside those were 25 of 29, 10 of 15 and, for three hosts, 6%. No formation energy was checked against a measurement. In r²SCAN+rVV10, and mostly in Mo and W dichalcogenides, a cell about twice as large moved formation energies and levels by 0.02 eV on average (under 1% of the mean energy or gap), though a shallow carrier's can move by 0.2. In that functional VASP repeated 49 formation energies to 0.02 eV on average (0.7% of their mean size), and 99 levels to under 0.01 eV (0.3% of the gap). In 59 cases from across this kind, a search with three times the starts found an HSE06 state that was over 0.1 eV lower (4% of a typical gap) at 10 of 195 charges, by up to 0.85 eV, though at none in a Mo or W dichalcogenide.", "definitions": "A defect counts as named while its guests stay near their sites and no other atom leaves its own by most of a bond. Other defects of the same atoms, such as swaps, weren't searched in full. Charge transition levels are thermodynamic, between the lowest shapes and spins found at each charge, and include the weakly screened energy of charging a sheet in vacuum. Of the band gaps, only the screened hybrid's and G₀W₀'s have that energy too, so a level just beyond another method's edge (a negative depth) can be inside a free sheet's gap. The screened hybrid's depths can be a few tenths of an eV too large, as its gap is mostly wider than G₀W₀'s and lacks spin–orbit coupling. A substrate or a dielectric would narrow the gap, and make donors and acceptors shallower. A carrier spreads over the cell if its mean weight on the outer half of the atoms is over 60% of that on all. A charge that is only such a carrier isn't counted, and a method that doesn't hold a charge has no value for its levels. A defect that is positive at mid-gap acts as a donor, and one that is negative as an acceptor, while a neutral one may still be a deep trap. There two charges are given where a level lies within 0.1 eV, and a neutral defect's spread carrier counts as given up. The screening length is 2π times the in-plane polarisability. One-electron levels are Kohn–Sham eigenvalues above that method's valence band, aligned by the far atoms with no charge correction. They're among the ten bands on either side of the last filled one, less those that spread over the cell. Without spin or spin–orbit coupling each holds two electrons. HSE06's solid reservoirs have r²SCAN+rVV10's cells, which are scaled to its own minimum unless they hold layers, chains or molecules. In a limit that is rich in one of the host's elements, the monolayer sets the other's, and no further compound is considered. A method in which the monolayer is unstable against its elements has no such limits. Heights count from the bent sheet, and nearest atoms are in Å from the defect's middle, with z along the normal. Moments are Hirshfeld's. A small v is a vacancy.", "notes": ["HSE06 suits metals poorly, so its formation energies that rest on metallic Pt are less sure, though the levels don't rest on that. In HSE06, r²SCAN+rVV10 and rev-vdW-DF2 that metal has a cohesion of about 4.9, 6.1 and 5.9 eV an atom.", "In HSE06 the level to the charge +2 lies well inside the valence band, and isn't listed.", "At the charge -2, r²SCAN+rVV10 didn't hold a further electron at the defect.", "In HSE06 the charge +1 is stable over less than 0.15 eV, which is within the method's error."], "host_values": {"lattice_constants_Å": {"HSE06": [3.525], "r²SCAN+rVV10": [3.524], "rev-vdW-DF2": [3.551]}, "bonds_in_HSE06_Å": {"Pt–S": [2.38]}, "band_gap_eV": {"HSE06": 2.69, "screened hybrid": 3.16, "r²SCAN+rVV10": 2.06, "rev-vdW-DF2": 1.76, "r²SCAN+rVV10 with spin–orbit coupling": 2.02, "G₀W₀ from r²SCAN, on HSE06's structure": 3.03}, "valence_band_from_the_vacuum_eV": {"HSE06": -7.02, "screened hybrid": -7.26, "r²SCAN+rVV10": -6.68, "rev-vdW-DF2": -6.56, "r²SCAN+rVV10 with spin–orbit coupling": -6.6}, "static_screening_length_in_r²SCAN+rVV10_Å": 37.1, "carriers_trapped_by_the_perfect_sheet": {"about": "In the same cells and methods, the sheet with no defect was searched for a pair of holes or of electrons that traps itself, from joined atoms and broken bonds, and in HSE06 for a single carrier, from a few distortions. A positive depth means that they are lower trapped than in the band, and a negative one that the state is metastable. No barrier to trapping was calculated, and none of this was checked against a measurement.", "states": [{"carriers": "an electron", "structure_in_HSE06": "No bond is made or broken. The largest moment is 0.37 μB, on Pt.", "transition": "(0/-1)", "below_the_conduction_band_eV": {"HSE06": -0.29, "screened hybrid": 0.0}}, {"carriers": "a hole", "structure_in_HSE06": "No bond is made or broken. The largest moment is 0.27 μB, on S.", "transition": "(+1/0)", "above_the_valence_band_eV": {"HSE06": -0.38}}]}, "formation_energy_eV_per_formula_unit": {"HSE06": -1.43, "r²SCAN+rVV10": -1.1, "rev-vdW-DF2": -0.99}}, "formation_energy_when_neutral_eV": {"from hcp Lu and fcc Pt": {"HSE06": -2.47, "r²SCAN+rVV10": -3.09, "rev-vdW-DF2": -2.82}, "on the two limits": "They are lower bounds, since a guest's own compounds with the host's elements may form first, which can raise them by several eV.", "Pt-rich, with Lu from hcp Lu": {"HSE06": -2.47, "r²SCAN+rVV10": -3.09, "rev-vdW-DF2": -2.82}, "S-rich, with Lu from hcp Lu": {"HSE06": -3.91, "r²SCAN+rVV10": -4.19, "rev-vdW-DF2": -3.81}}, "charge_with_the_Fermi_level_at_mid_gap": {"HSE06": "-1", "screened hybrid": "-1", "r²SCAN+rVV10": "0 or -1", "rev-vdW-DF2": "0 or -1"}, "charges_stable_within_the_gap": {"HSE06": [1, 0, -1], "screened hybrid": [1, 0, -1]}, "charge_transition_levels": [{"transition": "(+1/0)", "from_the_vacuum_eV": {"HSE06": -6.88, "screened hybrid": -6.78, "r²SCAN+rVV10": -6.63, "rev-vdW-DF2": -6.57, "r²SCAN+rVV10 with spin–orbit coupling": -6.67}, "above_the_valence_band_eV": {"HSE06": 0.13, "screened hybrid": 0.49, "r²SCAN+rVV10": 0.04, "rev-vdW-DF2": -0.01, "r²SCAN+rVV10 with spin–orbit coupling": -0.07}, "below_the_conduction_band_eV": {"HSE06": 2.56, "screened hybrid": 2.67, "r²SCAN+rVV10": 2.02, "rev-vdW-DF2": 1.77, "r²SCAN+rVV10 with spin–orbit coupling": 2.08}}, {"transition": "(0/-1)", "from_the_vacuum_eV": {"HSE06": -5.95, "screened hybrid": -5.82, "r²SCAN+rVV10": -5.66, "rev-vdW-DF2": -5.6, "r²SCAN+rVV10 with spin–orbit coupling": -5.62}, "above_the_valence_band_eV": {"HSE06": 1.06, "screened hybrid": 1.45, "r²SCAN+rVV10": 1.02, "rev-vdW-DF2": 0.96, "r²SCAN+rVV10 with spin–orbit coupling": 0.98}, "below_the_conduction_band_eV": {"HSE06": 1.62, "screened hybrid": 1.71, "r²SCAN+rVV10": 1.05, "rev-vdW-DF2": 0.8, "r²SCAN+rVV10 with spin–orbit coupling": 1.04}}], "agreement_of_the_methods": "HSE06, r²SCAN+rVV10 and rev-vdW-DF2 agree on the sign of the formation energy from the elements, and span 0.62 eV, or 20% of the largest. HSE06, screened hybrid, r²SCAN+rVV10 and rev-vdW-DF2 agree on its charge at mid-gap, though a level lies close to there. From the vacuum, the 4 functionals' (+1/0) levels span 0.31 eV, or 12% of HSE06's gap. From the vacuum, the 4 functionals' (0/-1) levels span 0.35 eV, or 13% of HSE06's gap.", "states": [{"charge": 1, "method": "HSE06", "net_spin_μB": 2, "structure": "One Lu lies on a site of Pt, with 6 S at 2.65 Å and 6 Pt at 3.51 Å.", "largest_moments_μB": ["S 0.21", "S 0.21", "S 0.21", "S 0.21", "S 0.21", "S 0.21", "Pt 0.06"], "Bader_charges_e": ["Lu +1.93"], "one_electron_levels_in_the_gap_eV": {"HSE06": ["0.65 (×2): down, empty, 77% on S, 20% on Pt"], "r²SCAN+rVV10 with spin–orbit coupling": ["0.08: filled", "0.26: empty", "0.38: empty"]}, "charge_correction_eV": 0.77, "nearest_atoms": ["Lu 0.00 0.00 0.00", "S 0.00 -2.25 -1.40", "S 1.95 -1.13 1.40", "S 0.00 2.26 1.40", "S 1.95 1.13 -1.40", "S -1.95 -1.13 1.40", "S -1.95 1.13 -1.40", "Pt -1.76 3.04 0.00", "Pt 1.76 -3.04 0.00", "Pt 3.51 0.00 0.00", "Pt 1.76 3.04 0.00", "Pt -1.76 -3.04 0.00", "Pt -3.51 0.00 0.00"], "next_states_found": [{"higher_by_eV": {"HSE06": 0.09}, "net_spin_μB": 0, "structure": "One Lu lies on a site of Pt, with 6 S at 2.65 Å and 6 Pt at 3.51 (×4) and 3.52 (×2) Å. Its moments are opposed (a broken-symmetry state), so this isn't a true gap between multiplets."}]}, {"charge": 0, "method": "HSE06", "net_spin_μB": 1, "structure": "One Lu lies on a site of Pt, with 6 S at 2.65 Å and 6 Pt at 3.50 (×2), 3.53 (×2) and 3.56 (×2) Å.", "largest_moments_μB": ["S 0.18", "S 0.18", "S 0.11", "S 0.11", "Pt 0.05", "Pt 0.05"], "Bader_charges_e": ["Lu +1.96"], "one_electron_levels_in_the_gap_eV": {"HSE06": ["0.16: up, filled, 79% on S, 19% on Pt", "0.31: up, filled, 79% on S, 18% on Pt", "0.41: down, filled, 78% on S, 19% on Pt", "0.79: down, empty, 78% on S, 19% on Pt"], "r²SCAN+rVV10 with spin–orbit coupling": ["0.21: filled", "0.35 (×2): filled", "0.52: empty"]}, "nearest_atoms": ["Lu 0.00 0.00 0.00", "S 0.01 2.26 1.38", "S -0.01 -2.26 -1.38", "S 1.94 1.15 -1.39", "S -1.95 -1.15 1.39", "S 1.94 -1.14 1.40", "S -1.95 1.14 -1.40", "Pt 3.50 0.01 0.01", "Pt -3.50 0.00 -0.01", "Pt -1.76 3.06 -0.02", "Pt 1.76 -3.06 0.02", "Pt -1.78 -3.09 0.01", "Pt 1.77 3.09 -0.01"]}, {"charge": -1, "method": "HSE06", "net_spin_μB": 0, "structure": "One Lu lies on a site of Pt, with 6 S at 2.65 Å and 6 Pt at 3.55 Å.", "Bader_charges_e": ["Lu +2.00"], "one_electron_levels_in_the_gap_eV": {"HSE06": ["0.06: filled, 82% on S, 16% on Pt", "0.56 (×2): filled, 78% on S, 19% on Pt"], "r²SCAN+rVV10 with spin–orbit coupling": ["0.08 (×2): filled", "0.54 (×2): filled", "0.68 (×2): filled"]}, "charge_correction_eV": 0.84, "nearest_atoms": ["Lu 0.00 0.00 0.00", "S 0.00 -2.26 -1.38", "S 0.00 2.27 1.38", "S 1.96 -1.13 1.38", "S 1.96 1.13 -1.38", "S -1.96 -1.13 1.38", "S -1.96 1.13 -1.38", "Pt 1.77 -3.07 0.00", "Pt -1.78 -3.07 0.00", "Pt 3.55 0.00 0.00", "Pt -3.55 0.00 0.00", "Pt -1.78 3.08 0.00", "Pt 1.77 3.08 0.00"]}], "lowest_neutral_shapes_of_the_search": [{"method": "r²SCAN+rVV10, roughly, in the small cell", "above_the_lowest_eV": 0.0, "net_spin_μB": 1, "structure": "One Lu lies on a site of Pt, with 6 S at 2.64 Å and 6 Pt at 3.51 (×4) and 3.55 (×2) Å."}, {"method": "r²SCAN+rVV10, roughly, in the small cell", "above_the_lowest_eV": 1.63, "net_spin_μB": 1, "structure": "One S lies 0.38 Å outwards and 0.92 Å sideways from a site of S, with 1 S at 2.17 Å, 1 Pt at 2.48 Å and 1 Lu at 2.62 Å. From it, that site's other neighbours are 1 Pt at 3.39 Å. One Lu lies 0.37 Å along the normal and 0.18 Å sideways from a site of Pt, with 6 S at 2.54, 2.57, 2.59, 2.62, 2.71 and 2.79 Å and 6 Pt at 3.38, 3.44, 3.48, 3.58, 3.67 and 3.79 Å. Those two sites are 2.39 Å apart. Of the host's atoms, these have drawn apart: Pt–S from 2.39 to 3.02 Å."}], "run_times": ["r²SCAN+rVV10 single point in our DFT code (36 atoms): 13 s on 4 vCPUs (AMD EPYC).", "r²SCAN+rVV10 rough relaxations of the search, up to eight in turn, in our DFT code, 13 runs (36 atoms): 55 to 774 s each on 4 vCPUs (AMD EPYC 9755).", "relaxations with a learned potential, and not DFT (36 atoms): 2 s on one shared H100.", "r²SCAN+rVV10 single point in our DFT code, 6 runs (75 atoms): 23 to 141 s each on 16 vCPUs (AMD EPYC, AMD EPYC 9755).", "r²SCAN+rVV10 relaxation in our DFT code, 7 runs (75 atoms): 55 to 378 s each on 16 vCPUs (AMD EPYC 9755).", "HSE06 single point in our DFT code (75 atoms): 12 s on one H200.", "HSE06 relaxation in our DFT code, 7 runs (75 atoms): 11 to 23 s each on one H100.", "HSE06 search for a lower electronic state in our DFT code, 4 runs (75 atoms): 20 to 26 s each on one H100.", "r²SCAN+rVV10 search for a lower electronic state in our DFT code, 5 runs (75 atoms): 239 to 1,518 s each on 16 vCPUs (AMD EPYC 9755).", "screened hybrid single point in our DFT code (75 atoms): 20 s on one H200.", "screened hybrid single point with a search for a lower electronic state in our DFT code, 4 runs (75 atoms): 29 to 76 s each on one H100.", "rev-vdW-DF2 single point in our DFT code (75 atoms): 12 s on 16 vCPUs (AMD EPYC).", "rev-vdW-DF2 relaxation with a search for a lower electronic state in our DFT code, 4 runs (75 atoms): 75 to 207 s each on 16 vCPUs (AMD EPYC 9755).", "r²SCAN+rVV10 spin–orbit single point in our DFT code (75 atoms): 12 s on one H200.", "r²SCAN+rVV10 spin–orbit single point with a search for a lower electronic state in our DFT code, 4 runs (75 atoms): 20 to 59 s each on one H100."]}